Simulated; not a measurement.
{"compound": "In2(C7H16NO2)2(Me)4", "formula": "C18H44In2N2O4", "g_per_mol": 582.2, "ligands_with_charges_guessed_from_their_bond_lengths": {"C7H16NO2": "COCCNCC(C)(C)[O-], bound by 1 N and 1 O to 2 metal atoms in the start", "Me": "[CH3-], bound by 1 C in the start"}, "crystal": "This packing is hypothetical. The start is the measured structure of Al2(C7H16NO2)2(Me)4 (at 296 K, Kim et al., 2014, doi:10.1021/om500257j; COD 4083481), with its Al replaced by In. A real crystal of the compound, if there is one, may pack or join in another way, which would probably make it less volatile. As it's used here, it's in P-1 and is made of molecules, with 2 C18H44In2N2O4 in a primitive cell.", "method": "Plane-wave PAW DFT in VASP 6.6.1, at 520 eV, without spin–orbit coupling. rev-vdW-DF2 relaxed the crystal, with its cell and in its starting symmetry unless a mode at Γ proved clearly unstable, and the free molecule. r²SCAN-D4, r²SCAN+rVV10 and, in all but the dearest crystals, PBE0-D4 are single points on those structures. The compound is taken to stay this crystal and to evaporate whole: melting, other crystal forms, the loss of a ligand and decomposition weren't calculated, so a value doesn't show that it can be sublimed. Each molecule is in a cube that keeps it over 9 Å from its images, with a dipole correction. The crystal's k-mesh is 2×2×2 for its energies, in a primitive cell of 9.5×11.8×12.9 Å, and repeats over at least 10.5 Å for its relaxation. PBE0's exact exchange is cut off at 7 Å in both phases. No other size of molecule was tried in the vapour. Its vibrations weren't calculated, so it has no vapour pressure, and the crystal's stability is untested.", "known_errors": ["In a check against measurements, rev-vdW-DF2 met our marks for enthalpies and temperatures, but missed our mark for changes between like compounds. They're mostly halides, carbonyls, cyclopentadienyls and β-diketonates, with no amide or alkoxide. Some vibrations, single points and gases' shapes were redone after its first scores.", "On 69 measured crystals the enthalpy's mean error was 13% in rev-vdW-DF2, 13% in r²SCAN-D4, 19% in r²SCAN+rVV10 and 11% in PBE0-D4, with biases of +8%, +3%, +17% and +3%. Part of that is the measurements', as two of one compound differ by 13% on average, in the 39 that have several. In rev-vdW-DF2 the change between 92 like pairs was off by 14 kJ/mol (81% of its mean size), with the right sign in 40 of the 53 changes of 10 kJ/mol or more.", "On 29, the kelvins at which a measured pressure is reached were off by 8%, 12%, 8% and 12%, in that order of methods, and the pressures by a mean 1.0, 1.6, 1.0 and 1.7 powers of ten. For the 16 metal-organics, hypothetical packings included, log10 of the calculated pressure over the measured one averaged +1.2, +1.9, +0.1 and +2.4, and 9 M(acac)3's entropies of sublimation were 12 to 20% too high, which r²SCAN+rVV10's high enthalpies offset.", "Hypothetical packings were off by 24% in 25 enthalpies and 15% in 6 temperatures, in rev-vdW-DF2. The worst temperature, ZrBr4's, was off by -44%.", "A second DFT program, our DFT code, repeated 44 early crystals' static energies on the same structures. It differed by a mean 1.5% in r²SCAN+rVV10, but was always lower in rev-vdW-DF2: by 4 to 7% for compounds with carbon, and by up to 18% for halides.", "In small crystals, 680 eV (six tested) or finer grids (five) moved the static energies by 0.6% at most. Another 3 Å on the least vacuum and the mesh's least repeat (eleven) moved them by up to 0.3%, or 2% in SbI3. A larger cell for the vibrations moved six crystals' entropies by up to 1.6%, and their lowest optical modes by up to 7%, but in 39 whose first cell had forces of over 0.04 eV/Å it moved the entropy by up to 6%, and in 17 of those a low mode by 10 to 58%. ", "For a random 30 early molecules of over 35 atoms, a longer search of the gas's shapes, from another seed, gained at most 0.6 kJ/mol (0.3% of the static energy). "], "spin": {"net_unpaired_electrons": "0", "about": "No other spin of the crystal's own molecule was calculated. The monomer's spin was chosen separately."}, "sublimation": [{"change": "In2(C7H16NO2)2(Me)4, crystal → In2(C7H16NO2)2(Me)4, gas", "static_energy_kJ_per_mol": {"rev-vdW-DF2": 151.4, "r²SCAN-D4": 135.7, "r²SCAN+rVV10": 157.3, "PBE0-D4": 127.7, "range": "29.6 kJ/mol, 21% of their mean size"}, "enthalpy_at_298_K_kJ_per_mol_guessed_as_2RT_less": {"rev-vdW-DF2": 146.4, "r²SCAN-D4": 130.7, "r²SCAN+rVV10": 152.3, "PBE0-D4": 122.7, "range": "29.6 kJ/mol, 21% of their mean size"}}, {"change": "1/2 In2(C7H16NO2)2(Me)4, crystal → InC9H22NO2 (the monomer), gas", "static_energy_kJ_per_mol": {"rev-vdW-DF2": 138.5, "r²SCAN-D4": 138.4, "r²SCAN+rVV10": 151.6, "PBE0-D4": 132.0, "range": "19.6 kJ/mol, 14% of their mean size"}, "enthalpy_at_298_K_kJ_per_mol_guessed_as_2RT_less": {"rev-vdW-DF2": 133.6, "r²SCAN-D4": 133.5, "r²SCAN+rVV10": 146.6, "PBE0-D4": 127.0, "range": "19.6 kJ/mol, 14% of their mean size"}}], "parts_of_the_first_static_energy_kJ_per_mol": {"parting_the_rigid_molecules_in_rev-vdW-DF2": 158.5, "their_relaxing_in_the_gas_in_rev-vdW-DF2": -7.1, "the_D4_term_of_r²SCAN-D4": 90.2, "the_D4_term_of_PBE0-D4": 142.9}, "in_rev-vdW-DF2": {"mean_bonds_Å": {"relaxed_crystal": {"In–O": 2.236, "In–C": 2.181, "In–N": 2.522}, "gas": {"In–O": 2.231, "In–C": 2.18, "In–N": 2.56}}, "crystal": {"density_g_per_cm3": 1.532, "short_contacts_between_molecules_Å": {"H···H": 2.19, "C···H": 2.88, "O···H": 2.63, "In···C": 4.03}, "space_group": "P-1", "hall_symbol": "-P 1", "cell_Å_and_degrees": [9.488, 11.789, 12.94, 63.894, 84.214, 76.167], "fractional_sites": "In 0.1378 0.6703 0.3334; In 0.2354 0.9743 0.2545; O 0.3943 0.3097 0.2356; O 0.8954 0.3973 0.0945; O 0.3223 0.7647 0.2814; O 0.0530 0.8777 0.3114; N 0.3548 0.5101 0.3099; N 0.0114 0.1427 0.2456; C 0.4795 0.2368 0.1791; C 0.7836 0.5061 0.0336; C 0.5767 0.7624 0.2436; C 0.4220 0.7425 0.1084; C 0.8107 0.8693 0.3848; C 0.8539 0.9944 0.1738; C 0.4591 0.2819 0.3416; C 0.9010 0.3694 0.2134; C 0.4474 0.7104 0.2349; C 0.9082 0.9514 0.2964; C 0.3660 0.3728 0.3885; C 0.0253 0.2525 0.2668; C 0.4816 0.5622 0.3074; C 0.9050 0.0701 0.3187; C 0.0348 0.6771 0.1864; C 0.1359 0.5788 0.5209; C 0.3305 0.9556 0.4088; C 0.2618 0.0767 0.0689; H 0.5837 0.2674 0.1488; H 0.4165 0.2539 0.1051; H 0.5026 0.1319 0.2371; H 0.6752 0.4892 0.0698; H 0.8003 0.5942 0.0370; H 0.7874 0.5207 0.9435; H 0.5570 0.8680 0.1915; H 0.6773 0.7183 0.2122; H 0.5930 0.7418 0.3338; H 0.3246 0.7125 0.0985; H 0.5164 0.6943 0.0745; H 0.4051 0.8476 0.0555; H 0.8115 0.7834 0.3710; H 0.6974 0.9241 0.3784; H 0.8512 0.8367 0.4724; H 0.9277 0.0470 0.1083; H 0.7440 0.0572 0.1581; H 0.8503 0.9089 0.1610; H 0.5720 0.2969 0.3261; H 0.4645 0.1796 0.4031; H 0.7958 0.3489 0.2550; H 0.9194 0.4532 0.2236; H 0.2556 0.3535 0.4042; H 0.4104 0.3533 0.4717; H 0.0293 0.2217 0.3604; H 0.1291 0.2798 0.2303; H 0.5807 0.5172 0.2741; H 0.5044 0.5414 0.3969; H 0.7929 0.1301 0.3063; H 0.9362 0.0362 0.4092; H 0.0521 0.7634 0.1091; H 0.0828 0.5906 0.1717; H 0.9173 0.6831 0.1986; H 0.2007 0.6259 0.5496; H 0.1830 0.4741 0.5576; H 0.0244 0.5938 0.5531; H 0.4498 0.9296 0.4055; H 0.2928 0.8766 0.4825; H 0.2981 0.0445 0.4216; H 0.2058 0.0374 0.0259; H 0.3768 0.0649 0.0439; H 0.2135 0.1809 0.0379; H 0.3364 0.5207 0.2289; H 0.9816 0.1806 0.1607"}, "gas": {"In2(C7H16NO2)2(Me)4": {"search": "The learned potential OrbMol-v2 relaxed 40 shaken starts, with any groups turned, and no other isomer tried. DFT relaxed the shape that it has in the crystal's start, and the potential's lowest. They ended within 0.3 kJ/mol.", "ligand_atoms_at_bonding_distance": "In has 2 C and 1 N and 2 O (×2)", "dipole_D": 0.59, "structure_Å": "In -1.750 -0.412 0.038; In 1.777 0.233 0.144; O -4.080 -3.289 -3.624; O 3.929 4.283 2.612; O 0.153 -0.998 -0.867; O -0.132 0.864 1.004; N -2.239 -2.184 -1.743; N 2.249 2.118 1.810; C -4.420 -4.086 -4.751; C 4.209 5.471 3.340; C 1.522 -2.479 -2.194; C -0.035 -0.830 -3.282; C -1.452 2.018 2.663; C -0.337 3.275 0.791; C -3.715 -4.071 -2.491; C 3.857 3.131 3.448; C 0.180 -1.751 -2.068; C -0.228 2.070 1.743; C -3.319 -3.109 -1.380; C 3.496 1.946 2.564; C -0.937 -2.815 -1.994; C 1.032 2.194 2.627; C -2.843 1.099 -1.097; C -2.149 -1.768 1.694; C 2.616 -1.305 1.438; C 2.452 1.471 -1.522; H -4.669 -3.400 -5.570; H -5.293 -4.731 -4.537; H -3.572 -4.729 -5.057; H 4.228 6.296 2.618; H 3.429 5.667 4.101; H 5.190 5.407 3.848; H 2.345 -1.750 -2.254; H 1.557 -3.104 -3.101; H 1.691 -3.121 -1.315; H -0.969 -0.254 -3.182; H -0.071 -1.400 -4.226; H 0.789 -0.104 -3.345; H -2.373 1.934 2.066; H -1.530 2.929 3.280; H -1.391 1.144 3.329; H 0.507 3.296 0.082; H -0.360 4.230 1.342; H -1.259 3.194 0.197; H -2.877 -4.751 -2.754; H -4.567 -4.701 -2.161; H 3.100 3.289 4.244; H 4.833 2.950 3.945; H -4.200 -2.506 -1.101; H -3.011 -3.679 -0.488; H 3.412 1.037 3.181; H 4.310 1.782 1.838; H -0.931 -3.427 -2.919; H -0.721 -3.480 -1.140; H 0.977 3.125 3.227; H 1.047 1.337 3.324; H -2.137 1.633 -1.751; H -3.624 0.637 -1.719; H -3.323 1.833 -0.433; H -1.471 -2.632 1.610; H -3.188 -2.129 1.706; H -1.942 -1.259 2.645; H 2.482 -2.291 0.972; H 2.069 -1.296 2.393; H 3.687 -1.153 1.639; H 2.913 0.864 -2.315; H 3.190 2.215 -1.187; H 1.585 1.998 -1.948; H -2.536 -1.670 -2.578; H 2.338 2.973 1.250"}, "InC9H22NO2 (the monomer)": {"search": "The learned potential OrbMol-v2 relaxed 64 shaken starts, with its groups turned and its ligands swung about the metal. DFT relaxed the shape that it has in the crystal's start, and the potential's lowest. The second ended lower, by 6.1 kJ/mol.", "net_unpaired_electrons": 0, "ligand_atoms_at_bonding_distance": "In has 2 C and 1 N and 1 O", "dipole_D": 4.87, "structure_Å": "In -0.970 -0.395 -0.376; O 3.062 -0.409 -1.263; O -1.567 0.979 1.083; N 1.119 0.141 0.639; C 3.371 -0.759 -2.609; C -0.980 2.270 3.004; C -0.118 2.900 0.729; C 2.502 -1.495 -0.531; C -0.515 1.727 1.648; C 2.079 -0.960 0.822; C 0.707 0.806 1.893; C -0.772 0.472 -2.366; C -1.402 -2.408 0.326; H 4.119 -1.572 -2.647; H 3.784 0.137 -3.088; H 2.463 -1.081 -3.153; H -1.863 2.908 2.853; H -0.198 2.863 3.506; H -1.273 1.435 3.659; H -0.996 3.546 0.578; H 0.194 2.545 -0.268; H 0.697 3.509 1.155; H 3.243 -2.311 -0.411; H 1.626 -1.907 -1.077; H 1.595 -1.761 1.403; H 2.970 -0.619 1.383; H 1.555 1.363 2.338; H 0.401 0.016 2.600; H -1.088 -0.226 -3.153; H -1.385 1.382 -2.426; H 0.280 0.746 -2.539; H -1.099 -2.497 1.379; H -0.882 -3.173 -0.269; H -2.483 -2.597 0.264; H 1.561 0.824 0.013"}}}, "run_times": ["r²SCAN single point on a molecule, to choose its spin, in VASP (70 atoms): 242 s on 32 vCPUs (Intel Xeon).", "rev-vdW-DF2 relaxation of a crystal and its cell in VASP (140 atoms): 1,193 s on 16 vCPUs (AMD EPYC).", "single points on a crystal, up to r²SCAN+rVV10, in VASP (140 atoms): 970 s on 16 vCPUs (AMD EPYC).", "single points on a crystal, up to PBE0, in VASP (140 atoms): 7,731 s on 32 vCPUs (AMD EPYC).", "rev-vdW-DF2 single point on a molecule in its crystal's shape, in VASP (70 atoms): 160 s on 32 vCPUs (AMD EPYC).", "a search of a molecule's shapes, with the learned potential OrbMol-v2, 4 runs (35 to 70 atoms): 54 to 213 s each on 8 vCPUs (AMD EPYC, Intel Xeon).", "rev-vdW-DF2 relaxation of a molecule in VASP, 2 runs (70 atoms): 1,020 to 1,832 s each on 32 vCPUs (AMD EPYC).", "single points on a molecule, up to r²SCAN+rVV10, in VASP (70 atoms): 404 s on 32 vCPUs (AMD EPYC).", "single points on a molecule, up to PBE0, in VASP (70 atoms): 779 s on 32 vCPUs (AMD EPYC).", "r²SCAN single point on a molecule, to choose its spin, in VASP (35 atoms): 55 s on 16 vCPUs (AMD EPYC).", "rev-vdW-DF2 relaxation of a molecule in VASP, 2 runs (35 atoms): 382 to 597 s each on 16 vCPUs (AMD EPYC, Intel Xeon).", "single points on a molecule, up to r²SCAN+rVV10, in VASP (35 atoms): 436 s on 16 vCPUs (AMD EPYC).", "single points on a molecule, up to PBE0, in VASP (35 atoms): 163 s on 16 vCPUs (AMD EPYC)."]}